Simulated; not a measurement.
{"formula": "Hf3FeN", "space_group": "Cmcm", "property": "Bader charges", "method": {"name": "r²SCAN, with Bader's analysis of the density", "program": "our DFT code", "known_error": "In our tests on over 100 crystals, our DFT code's and VASP's mean charges of an element differed by 0.01 e in the median, and by about 0.3 e at most, in perchlorates, where our DFT code's match a calculation with all the electrons."}, "notes": ["Sites are numbered by element in the order of the structure's list, and are given only where an element's atoms differ by 0.05 e or more.", "A Bader charge is not an oxidation state: in a salt it's usually smaller, and in an alloy it also counts how the atoms share the space.", "Our own script averages the atoms' charges, and gives any maximum of the density on a bond between two like atoms of a non-metal or metalloid to those atoms.", "Electrons between the atoms, as in an electride, count as an atom's unless the density has a maximum there.", "The values leave out spin–orbit coupling.", "The remaining notes are on the crystal's structure and ground state.", "r²SCAN can give a metal moments that are too large, or that the real one lacks, and can choose the wrong order."], "structure": {"cell": {"a": 3.265, "b": 11.15, "c": 8.572}, "sites": [["Hf", "4c", 0, 0.0616, 0.25], ["Hf", "8f", 0, 0.3657, 0.0616], ["Fe", "4c", 0, 0.7428, 0.25], ["N", "4a", 0, 0, 0]], "relaxed_in": "r²SCAN", "starting_structure": "a calculated one, made by putting other elements into a structure from the Materials Project or the Crystallography Open Database and relaxing it with the learned potential PET-OMat"}, "values": {"mean_charges_e": {"Hf": 1.32, "Fe": -2.02, "N": -1.95}, "charges_of_unlike_sites_e": {"Hf1": 1.19, "Hf2": 1.39}, "mean_basin_volumes_Å3": {"Hf": 14.9, "Fe": 21.3, "N": 12.0}}, "ground_state": {"method": "r²SCAN", "program": "our DFT code", "energy_above_hull_meV_per_atom": 32, "magnetic_order": "antiferromagnetic"}, "run_times": {"this_property": ["Our DFT code, r²SCAN single point with Bader charges (10 atoms, 600 k-points, spin-polarised): 2.2 min on 16 vCPUs (AMD EPYC)."]}}